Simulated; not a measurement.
{"formula": "Mn6Fe2Co", "space_group": "P2_1/m", "property": "orbital make-up of the electronic states", "method": {"name": "r²SCAN, with Löwdin's projections of the states", "program": "our DFT code", "known_error": "In our tests on 61 crystals, our DFT code and VASP agreed within 0.05 eV on a centre and 1 point on a share nine times in ten, but another choice of orbitals often changes a share by 10 to 60% of itself, and typically moves a centre by 0.1 eV, or by 0.3 for an early metal's d and 0.7 for a metal's p."}, "notes": ["Our DFT code projects the states on free atoms' orbitals, made orthogonal by Löwdin's method, and our own script averages over energy, so counts and shares are approximate.", "A shell's centre is the mean energy of the middle 80% of its filled states, over all its element's atoms, and its marks are the means around their 10% and 90% points. Its count includes its share of the bonds, so a formally empty shell has one too.", "Energies are from the Fermi level, and states are counted down to −12 eV. A shell may have gaps between its marks, so its centre is a mean and needn't be a level. Weight in a distant band can pull a mark far out, and the centre too.", "Densities of states are of both spins, and are converged to about 5%, except beside narrow peaks and in dips. Those at the Fermi level are averaged over about 0.1 eV, so beside a steep edge they take in its tail.", "The rest of the states lies in shells that aren't named, such as most elements' outer s, or in no orbital, as between the atoms. Most metals' empty p shells aren't projected on, so their neighbours' counts and shares take in part of that weight.", "The remaining notes are on the crystal's structure and ground state.", "r²SCAN puts the magnetic metals Cr, Fe and Co too low in energy beside many of their compounds, so one that has been made can seem unstable, most of all where that element is among its competing phases.", "r²SCAN can give a metal moments that are too large, or that the real one lacks, and can choose the wrong order.", "r²SCAN's large moments on Mn made several metals' volumes over 5% too large in our tests."], "caution": "The crystal's structure or ground state is in some doubt; see the notes after the results.", "values": {"filled_shells": {"Mn 3d": {"electrons_per_atom": 5.7, "centre_eV": -2.96, "lower_mark_eV": -4.5, "upper_mark_eV": -1.0}, "Fe 3d": {"electrons_per_atom": 6.7, "centre_eV": -2.64, "lower_mark_eV": -4.5, "upper_mark_eV": -0.6}, "Co 3d": {"electrons_per_atom": 7.9, "centre_eV": -2.05, "lower_mark_eV": -4.0, "upper_mark_eV": -0.8}}, "states_at_the_fermi_level_per_eV_per_atom": 0.5, "mean_states_per_eV_per_atom_in_ranges_from_the_fermi_level": {"−1.5 to 0 eV": 1.03, "−0.3 to 0 eV": 0.78, "0 to 0.3 eV": 0.51, "0 to 1.5 eV": 0.92}, "shares_at_the_fermi_level_percent": {"Mn 3d": 47, "Fe 3d": 28, "Co 3d": 7, "the rest": 18}, "states_at_the_fermi_level_per_eV_per_atom_of_its_element": {"Mn 3d": 0.35, "Fe 3d": 0.62, "Co 3d": 0.34}}, "structure": {"cell": {"a": 8.142, "b": 3.723, "c": 7.962, "beta": 103.99}, "sites": [["Mn", "2e", 0.0881, 0.25, 0.2688], ["Mn", "2e", 0.0916, 0.25, 0.6096], ["Mn", "2e", 0.0822, 0.25, 0.9458], ["Mn", "2e", 0.2539, -0.25, 0.5003], ["Mn", "2e", 0.413, 0.25, 0.3848], ["Mn", "2e", 0.5949, -0.25, -0.0566], ["Fe", "2e", 0.4223, 0.25, 0.7291], ["Fe", "2e", 0.7456, 0.25, 0.1667], ["Co", "2e", 0.7509, 0.25, 0.8253]], "relaxed_in": "r²SCAN", "starting_structure": "a calculated one from the Alexandria database"}, "ground_state": {"method": "r²SCAN", "program": "our DFT code", "energy_above_hull_meV_per_atom": 132, "magnetic_order": "antiferromagnetic"}, "notes_on_the_results": {"notes": ["Within 1.5 eV of the Fermi level the density of states, per eV and atom and averaged over about 0.1 eV, is highest (1.54) at the lower end of that range. Within 1.5 eV of the Fermi level it is lowest (0.46) at +0.05 eV.", "The remaining notes are on the crystal's structure and ground state.", "The crystal's relaxation moved far from the starting structure."]}, "run_times": {"this_property": ["Our DFT code, r²SCAN single point with density of states (18 atoms, 250 k-points, 1,458-point k-mesh for the density of states, spin-polarised): 10 min on 16 vCPUs (AMD EPYC)."]}}